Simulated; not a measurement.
{"formula": "Cu2HgSiSe2S2", "space_group": "Fmm2", "property": "quasiparticle band gap", "method": {"name": "G₀W₀ from r²SCAN with the DFT code's correction for the incomplete basis, without phonons or spin–orbit coupling, but for the values that name the coupling", "program": "The DFT code, with the basis correction from", "known_error": "In our tests on 40 compounds of Cu, G₀W₀ from r²SCAN with the basis correction and the self-energy's diagonal alone missed 26 measured band gaps by 0.3 eV on average (by 14% in the median) and by 0.8 at worst, and was too wide in 6 and too narrow in 20. It lay from 0.19 eV below to 0.78 eV above the 14 measured optical gaps, which excitons can lower, and differed from them by 7% in the median. Spin–orbit coupling was included in those tests."}, "notes": ["For the gap with spin–orbit coupling, each band edge is moved as the coupling moves it in r²SCAN."], "structure": {"cell": {"a": 7.92, "b": 7.962, "c": 10.574}, "sites": [["Cu", "8b", 0.25, 0.25, 0], ["Hg", "4a", 0, 0, 0.2376], ["Si", "4a", 0, 0, 0.7272], ["Se", "8c", 0, 0.2195, 0.8681], ["S", "8d", 0.2167, 0, 0.6043]], "relaxed_in": "r²SCAN", "starting_structure": "a calculated one from the Open Quantum Materials Database"}, "values": {"band_gap_eV": 1.22, "gap_type": "direct", "valence_top_at": "Γ", "conduction_bottom_at": "Γ", "least_direct_gap_eV": 1.22, "numerical_error_eV": 0.25, "quasiparticle_weight_at_valence_top": 0.7, "quasiparticle_weight_at_conduction_bottom": 0.75, "gap_between_the_same_states_in_r²SCAN_eV": 0.62, "gap_between_the_same_states_with_bare_exchange_eV": 7.2, "band_gap_with_spin_orbit_eV": 1.22, "least_direct_gap_with_spin_orbit_eV": 1.22}, "ground_state": {"method": "r²SCAN", "program": "dft", "energy_above_hull_meV_per_atom": 23, "band_gap_eV": 0.53, "band_gap_with_spin_orbit_eV": 0.53, "magnetic_order": "none"}, "notes_on_the_results": {"notes": ["In r²SCAN, G₀W₀'s two edge states lie 0.09 eV farther apart than r²SCAN's own band edges.", "On 96 k-points, with the screening and the empty bands cut off at 100 eV, G₀W₀'s gap is an unconverged 0.96 eV between the final edge states. Extrapolating the mesh, from 32 and 96 points, changes that by +0.05 eV. The DFT code's own correction for the incomplete basis, taken from two further runs on that finer mesh, one without it and one with it and with the program's own choice of bands and screening cutoff, changes it by +0.21 eV. The numerical error is about ±0.25 eV, mostly from the basis. The basis's share of that error isn't measured for this crystal, but is taken as 40% of the correction, and at least 0.25 eV.", "The compact d levels of Cu converge very slowly with the basis in GW, so where they form a band edge, the gap rests on the DFT code's correction for that basis, and may be off by a few tenths of an eV.", "Spin–orbit coupling changes r²SCAN's gap by under 0.02 eV.", "As is usual, this G₀W₀ takes only the self-energy's diagonal, and linearises the quasiparticle equation. The weights Z are from the runs without the basis correction.", "The DFT code gives the quasiparticle levels and their correction for the basis, and our own scripts extrapolate them in k-points and interpolate them onto a denser mesh of k-points."]}, "run_times": {"this_property": ["G₀W₀@r²SCAN quasiparticle energies with their ground state (8 atoms, 32 k-points, 432 bands, 100 eV screening cutoff): 66 s on 4 vCPUs (Intel Xeon).", "G₀W₀@r²SCAN quasiparticle energies with their ground state (8 atoms, 96 k-points, 432 bands, 100 eV screening cutoff): 31 s on 16 vCPUs (AMD EPYC).", "r²SCAN single point with band energies, 2 runs (8 atoms, 128 k-points): 19 s (bands at 2 k-points) and 22 s (bands at 15 k-points) on 4 vCPUs (Intel Xeon).", "G₀W₀@r²SCAN quasiparticle energies without the basis correction, with their ground state (8 atoms, 96 k-points, 432 bands, 100 eV screening cutoff): 2.0 min on 4 vCPUs (Intel Xeon).", "G₀W₀@r²SCAN quasiparticle energies with the basis correction, with their ground state (8 atoms, 96 k-points, 279 bands, 100 eV screening cutoff): 2.2 min on 4 vCPUs (Intel Xeon).", "r²SCAN+SOC single point with band energies (8 atoms, 96 k-points, with a search for the band edges over many further k-points): 14 s on 16 vCPUs (AMD EPYC).", "Together these used 36 vCPU-minutes."]}}